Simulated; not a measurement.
{"formula": "Y3Al5O12", "space_group": "Ia-3d", "property": "a dopant's or impurity's charge states, levels and formation energy", "of": {"defect": "Si on Y's site"}, "series": ["Guests on Y's site in Y3Al5O12 (Ia-3d)", "Si on Y's site in different crystals"], "results": {"r²SCAN": {"method": {"name": "r²SCAN supercell at one k-point, searched from several starting structures in PBEsol, corrected for its size, and set against HSE06's band edges, with the energies of the states that are stable or nearly so from a larger supercell of 160 atoms", "program": "VASP 6.6.1 for the supercells and the alignment of the band edges, and our DFT code for the host's permittivities, gap in HSE06 and competing phases, with our own scripts for the search, the relaxations and the size correction", "known_error": "As it's run here, 16 levels of single donors were 0.12 eV from measured ones on average, or 39% of their mean depth. It gave no value for 4 more, which may be the harder ones. The tests of the method as it's run here weren't blind: the calculation, and our rules for which values count, were refined after results on those cases had been seen, though nothing was fitted to them. With earlier builds and no larger supercell, a blind test missed our pass mark on 20 donors, whose depths were 0.15 eV from measured ones on average (75% of the mean depth). Formation energies were checked only for 8 interstitial 3d metals in Si, and were 0.43 eV (16%) from measured ones on average, and mostly too low.", "formation_energies": "They are VASP's, all lowered by 0.09 eV, which is our DFT code's difference from it on single points at a charge of +1, each with its own elements. That is because VASP's PAW files here are lighter."}, "values": {"host_band_gap_in_HSE06_eV": 6.25, "stable_charges": [1, 0, -1], "transition_levels": [{"charges": "+1/0", "above_valence_band_eV": 4.56, "below_conduction_band_eV": 1.7}, {"charges": "0/-1", "above_valence_band_eV": 4.74, "below_conduction_band_eV": 1.51}], "formation_energy_with_fermi_level_at_valence_band_top_eV": {"+1": -0.29, "0": 4.26, "-1": 9.0}, "formation_energy_with_fermi_level_in_mid_gap_eV": 2.83, "growth_for_these_energies": {"favours_the_defect": "most", "chemical_potentials_from_elements_at_0_K_eV": {"Si": 0.0, "Y": -3.17}, "in_equilibrium_with": ["elemental Si", "solid Al₂O₃ from the Materials Project", "solid Y₂Si₂O₇ from the Materials Project"]}, "unpaired_electrons": {"+1": 0, "0": 1, "-1": 0}, "capture_of_a_carrier": {"charge_before": 0, "captures": "hole", "zero_phonon_line_eV": 4.56, "relaxation_energy_eV": 2.22, "mean_phonon_energy_meV": 43, "huang_rhys_factor": 51.5, "classical_barrier_to_nonradiative_capture_eV": 0.62, "emission_peak_if_radiative_eV": 2.34, "emission_width_at_300_K_eV": 0.88}}, "bader_charges": {"method": "Bader's partition of r²SCAN's density in our DFT code, on VASP's structures and spins, in units of e. They are usually much smaller than formal charges.", "by_the_cell's_charge": {"+1": {"guest": 3.26, "atom_that_it_replaces": 2.25, "nearest_neighbours": [{"element": "O", "count": 5, "mean_charge": -1.68, "in_the_perfect_crystal": -1.64}]}, "0": {"guest": 2.42, "atom_that_it_replaces": 2.25, "nearest_neighbours": [{"element": "O", "count": 3, "mean_charge": -1.71, "in_the_perfect_crystal": -1.64}]}, "−1": {"guest": 1.66, "atom_that_it_replaces": 2.25, "nearest_neighbours": [{"element": "O", "count": 3, "mean_charge": -1.7, "in_the_perfect_crystal": -1.64}]}}}, "second_code": {"method": "Our DFT code repeated the stable states in r²SCAN as single points on VASP's structures and spins, with its own PAW files and its own energies of the elements. It then searched each for a lower electronic state, with the spin free and the atoms held. The structures, the band edges, any change in a larger supercell and any hydrogen-like estimate are taken from the first calculation, so those aren't checked.", "levels_above_valence_band": {"(+1/0)": {"VASP_eV": 4.56, "dft_eV": 4.6, "difference_as_percent_of_the_gap": 0.6}, "(0/−1)": {"VASP_eV": 4.74, "dft_eV": 4.77, "difference_as_percent_of_the_gap": 0.4}}, "formation_energy_from_the_elements_in_mid_gap": {"VASP_eV": 6.1, "dft_eV": 6.01, "difference_as_percent": -1.5}, "search_by_charge": {"+1": "It found no state more than 0.05 eV lower.", "0": "It found no state more than 0.05 eV lower.", "−1": "It found no state more than 0.05 eV lower."}}, "g0w0": {"method": "Our DFT code ran G₀W₀ from r²SCAN, without spin–orbit coupling, on the host's own cell, with a k-mesh of 2×2×2, and on the defect's closed shells, with the supercell's 80 sites and one k-point. A closed shell's quasiparticle gives the level with the atoms held, and our own code corrects that for the cell's size, taking its charge as a point. VASP's energy of the relaxation that follows is added where an electron leaves, and subtracted where one arrives. A level that takes several electrons at once is the mean of its steps. These levels weren't converged in the cell's size or checked against measurements, and a d or f level can depend strongly on the functional from which G₀W₀ starts.", "host's_gap_eV": 7.38, "levels": {"(0/−1)": {"r²SCAN's_level_as_percent_of_HSE06's_gap": 76, "G₀W₀'s_level_above_its_valence_band_eV": 5.09, "as_percent_of_its_gap": 69, "steps": [{"from_charge": -1, "to_charge": 0, "G₀W₀'s_level_with_the_atoms_held_eV": 3.48, "r²SCAN's_relaxation_energy_eV": 1.62, "change_in_a_larger_supercell_eV": -0.02}]}}}}, "HSE06": {"method": {"name": "HSE06 supercell at one k-point, with the atoms relaxed from where r²SCAN left them after a search in PBEsol, and corrected for its size, with r²SCAN's changes of energy in a larger supercell of 160 atoms", "program": "Our DFT code, after the semilocal runs in VASP 6.6.1, with our own scripts for the search, the relaxations and the size correction", "known_error": "As it's run here, 19 levels of single donors were 0.10 eV from measured ones on average, or 32% of their mean depth. It gave no value for 1 more, which may be the harder ones. The tests of the method as it's run here weren't blind: the calculation, and our rules for which values count, were refined after results on those cases had been seen, though nothing was fitted to them. With an earlier build of VASP, no larger supercell and the atoms held, a blind test missed our pass mark on 20 donors, whose depths were 0.13 eV from measured ones on average (59% of the mean depth)."}, "values": {"host_band_gap_eV": 6.28, "stable_charges": [1, -1], "further_charges_may_be_stable": true, "transition_levels": [{"charges": "+1/-1", "above_valence_band_eV": 4.65, "below_conduction_band_eV": 1.64}]}}, "DD-RSH-CAM": {"method": {"name": "DD-RSH-CAM supercell at one k-point, with the atoms relaxed from where r²SCAN left them after a search in PBEsol, and corrected for its size, with r²SCAN's changes of energy in a larger supercell of 160 atoms", "program": "Our DFT code, after the semilocal runs in VASP 6.6.1, with our own scripts for the search, the relaxations and the size correction", "known_error": "As it's run here, 20 levels of single donors were 0.15 eV from measured ones on average, or 50% of their mean depth, and mostly too deep. The tests of the method as it's run here weren't blind: the calculation, and our rules for which values count, were refined after results on those cases had been seen, though nothing was fitted to them. With an earlier build of VASP, no larger supercell and the atoms held, a blind test missed our pass mark on 17 donors, whose depths were 0.19 eV from measured ones on average (79% of the mean depth)."}, "values": {"host_band_gap_eV": 8.08, "stable_charges": [1, 0, -1], "transition_levels": [{"charges": "+1/0", "above_valence_band_eV": 5.84, "below_conduction_band_eV": 2.24}, {"charges": "0/-1", "above_valence_band_eV": 5.94, "below_conduction_band_eV": 2.14}], "capture_of_a_carrier": {"charge_before": 0, "captures": "hole", "zero_phonon_line_eV": 5.84, "relaxation_energy_eV": 2.86, "mean_phonon_energy_meV": 47, "huang_rhys_factor": 60.7, "classical_barrier_to_nonradiative_capture_eV": 0.78, "emission_peak_if_radiative_eV": 2.98, "emission_width_at_300_K_eV": 1.02}}}}, "agreement": "The functionals r²SCAN, HSE06 and DD-RSH-CAM agree that this defect can turn positive (a donor level) or negative (an acceptor level), but not on its charges: in r²SCAN and DD-RSH-CAM it is stable at a charge of +1, 0 and −1; in HSE06 at +1 and −1. A level counts here however deep it is, and needn't dope the crystal. Further charges may be stable in HSE06. Of the levels that can be compared, (0/−1) differs most: r²SCAN and DD-RSH-CAM put it 76% and 74% of the way up their gaps, and differ by 2% of the gap. These results aren't independent: the hybrids start from r²SCAN's structures and spins, or from each other's, and try no other charge, and r²SCAN takes HSE06's band edges.", "formation_energy_from_the_elements_in_mid_gap": {"about": "The guest comes from its element at 0 K, and any atom that it replaces returns to its own, so no compound limits their chemical potentials. The Fermi level is in the middle of HSE06's gap, and each method has its own lowest charge there. The elements have r²SCAN's structures and magnetic orders in each method, but for weak moments and moves worth under 0.05 eV, and any change that r²SCAN found in a larger supercell is added in each. Unless it's noted otherwise, the r²SCAN and rev-vdW-DF2 values are VASP's, shifted by our DFT code's difference from it on single points in r²SCAN. The HSE06 value comes from the same code and supercells as its levels, with no dispersion forces. The rev-vdW-DF2 value comes from single points in VASP on r²SCAN's structures and spins, at each charge within 0.5 eV of the lowest in r²SCAN. HSE06's and rev-vdW-DF2's formation energies haven't been checked against measurements. HSE06's value rests on elemental Y, and a hybrid is poorly suited to a metal with partly filled d bands.", "r²SCAN": {"program": "VASP, shifted towards our DFT code", "charge": 1, "energy_eV": 6.01}, "HSE06": {"program": "our DFT code", "charge": 1, "energy_eV": 5.86, "by_charge_with_fermi_level_at_valence_band_top_eV": {"+1": 2.72, "−1": 12.01}}, "rev-vdW-DF2": {"program": "VASP, shifted towards our DFT code", "charge": 1, "energy_eV": 5.78}, "agreement": {"on_the_sign": "they agree", "spread_eV": 0.23, "spread_as_percent_of_the_mean_size": 4}}, "explaining_quantities": {"about": "These are for the first supercell, and the charges that came out stable, except those whose energy is only an estimate. Each functional relaxes from the last one's structure, and stops once it's predicted to gain under 8 meV more (16 in r²SCAN, after its first step), so distances may be a few hundredths of an Å off its own minimum, or still the last one's. One k-point can split bonds that should be equal, by as much as 6% for a soft centre in a narrow gap, and so a splitting of that size doesn't show a real distortion. A guest's move off its site may be false too. Orbitals are Kohn–Sham ones at the supercell's one k-point, which misses the band edges, and count from that functional's own valence-band top with no correction for the cell's charge, so they aren't transition levels. The nearest atoms needn't all be bonded.", "host_band_edges_on_r²SCAN's_structure_with_the_mean_potentials_aligned": {"r²SCAN": {"valence_band_top_eV": 0.0, "conduction_band_bottom_eV": 5.12}, "HSE06": {"valence_band_top_eV": -0.83, "conduction_band_bottom_eV": 5.42}}, "host_static_permittivity_in_r²SCAN_principal_values": [11.2, 11.2, 11.2], "r²SCAN": {"moments_and_shares": "within VASP's atomic spheres", "nearest_atoms_of_the_replaced_atom_Å": {"O": [2.31, 2.31, 2.31, 2.31, 2.44, 2.44, 2.44, 2.44]}, "by_charge": {"+1": {"nearest_atoms_Å": {"O": [1.72, 1.77, 1.81, 1.82, 1.87], "Al": [2.78, 2.95, 2.96]}, "guest_off_its_site_Å": 0.87, "largest_move_of_a_host_atom_Å": 0.67, "the_cell's_moment_μB": 0, "highest_filled_orbital": {"eV": 0.43, "percent_on_the_guest": 0}, "lowest_empty_orbital": {"eV": 5.32, "percent_on_the_guest": 3}}, "0": {"nearest_atoms_Å": {"O": [1.73, 1.77, 1.77, 2.45, 2.45, 2.79], "Al": [2.87, 2.87]}, "guest_off_its_site_Å": 0.8, "largest_move_of_a_host_atom_Å": 0.36, "the_cell's_moment_μB": 1, "moment_on_the_guest_μB": 0.36, "highest_filled_orbital": {"eV": 2.56, "percent_on_the_guest": 44}, "lowest_empty_orbital": {"eV": 4.85, "percent_on_the_guest": 48}}, "-1": {"nearest_atoms_Å": {"O": [1.9, 1.95, 1.98, 2.55, 2.69, 2.77], "Al": [2.87, 2.93]}, "guest_off_its_site_Å": 0.61, "largest_move_of_a_host_atom_Å": 0.22, "the_cell's_moment_μB": 0, "highest_filled_orbital": {"eV": 2.94, "percent_on_the_guest": 45}, "lowest_empty_orbital": {"eV": 5.42, "percent_on_the_guest": 0}}}}, "HSE06": {"moments_and_shares": "Hirshfeld's and Voronoi's, in our DFT code", "nearest_atoms_of_the_replaced_atom_Å": {"O": [2.3, 2.3, 2.31, 2.31, 2.44, 2.44, 2.44, 2.44]}, "by_charge": {"+1": {"nearest_atoms_Å": {"O": [1.71, 1.76, 1.8, 1.81, 1.86], "Al": [2.78, 2.95, 2.96]}, "guest_off_its_site_Å": 0.88, "largest_move_of_a_host_atom_Å": 0.68, "the_cell's_moment_μB": 0, "highest_filled_orbital": {"eV": 0.39, "percent_on_the_guest": 0}, "lowest_empty_orbital": {"eV": 6.5, "percent_on_the_guest": 3}}, "-1": {"nearest_atoms_Å": {"O": [1.85, 1.91, 1.94, 2.57, 2.72, 2.81], "Al": [2.87, 2.9]}, "guest_off_its_site_Å": 0.65, "largest_move_of_a_host_atom_Å": 0.27, "the_cell's_moment_μB": 0, "highest_filled_orbital": {"eV": 3.37, "percent_on_the_guest": 50}, "lowest_empty_orbital": {"eV": 6.61, "percent_on_the_guest": 0}}}}, "DD-RSH-CAM": {"moments_and_shares": "Hirshfeld's and Voronoi's, in our DFT code", "nearest_atoms_of_the_replaced_atom_Å": {"O": [2.3, 2.3, 2.3, 2.3, 2.46, 2.46, 2.46, 2.46]}, "by_charge": {"+1": {"nearest_atoms_Å": {"O": [1.7, 1.74, 1.79, 1.79, 1.85], "Al": [2.77, 2.93, 2.96]}, "guest_off_its_site_Å": 0.93, "largest_move_of_a_host_atom_Å": 0.7, "the_cell's_moment_μB": 0, "highest_filled_orbital": {"eV": 0.4, "percent_on_the_guest": 0}, "lowest_empty_orbital": {"eV": 8.31, "percent_on_the_guest": 2}}, "0": {"nearest_atoms_Å": {"O": [1.68, 1.7, 1.71, 2.59, 2.64, 2.87], "Al": [2.81, 2.87]}, "guest_off_its_site_Å": 0.92, "largest_move_of_a_host_atom_Å": 0.4, "the_cell's_moment_μB": 1, "moment_on_the_guest_μB": 0.58, "highest_filled_orbital": {"eV": 3.05, "percent_on_the_guest": 53}, "lowest_empty_orbital": {"eV": 7.58, "percent_on_the_guest": 50}}, "-1": {"nearest_atoms_Å": {"O": [1.8, 1.84, 1.86, 2.67, 2.78, 2.89], "Al": [2.86, 2.89]}, "guest_off_its_site_Å": 0.75, "largest_move_of_a_host_atom_Å": 0.36, "the_cell's_moment_μB": 0, "highest_filled_orbital": {"eV": 4.04, "percent_on_the_guest": 55}, "lowest_empty_orbital": {"eV": 8.41, "percent_on_the_guest": 0}}}}}, "structure": {"host": {"relaxed_in": "r²SCAN", "relaxed_by": "our DFT code", "cell": {"a": 12.01}, "sites": [["Y", "24c", 0.125, 0, 0.25], ["Al", "16a", 0, 0, 0], ["Al", "24d", 0.375, 0, 0.25], ["O", "96h", 0.0307, 0.0504, 0.649]], "starting_structure": "a measured one from the Crystallography Open Database"}, "defect_in_r²SCAN": {"supercell_vectors_Å": [[6.005, 6.005, -6.005], [6.005, 6.005, 6.005], [6.005, -6.005, -6.005]], "the_16_nearest_atoms_from_the_guest_by_charge_Å": {"+1": [["O", -0.13, 1.72, 0.08], ["O", 1.57, 0.26, -0.76], ["O", 0.56, -0.19, 1.71], ["O", -1.33, -1.04, 0.68], ["O", -1.21, -0.01, -1.42], ["Al", -2.65, -0.65, -0.49], ["Al", -1.28, -0.68, 2.57], ["Al", 1.73, 2.37, -0.41], ["Al", -1.39, 2.41, 1.13], ["O", 2.16, -2.09, 0.28], ["O", -1.9, 1.11, 2.21], ["Al", 3.07, -0.79, -0.39], ["Al", 1.78, 0.84, 2.53], ["O", 0.54, -1.09, -3.1], ["Y", -1.26, 2.37, -1.98], ["O", 2.36, 1.99, 1.33]], "0": [["O", 0.16, -0.08, 1.72], ["O", -0.51, 1.69, -0.02], ["O", 1.47, 0.57, -0.8], ["O", -2.04, -1.13, 0.75], ["O", 1.62, -1.83, 0.19], ["O", -2.14, 0.12, -1.79], ["Al", 1.34, 2.49, -0.47], ["Al", 2.75, -0.66, -0.45], ["Al", 1.37, 0.98, 2.54], ["O", 1.92, 2.11, 1.31], ["Al", -1.8, -0.6, 2.51], ["Al", -1.77, 2.43, 1.05], ["O", 0.07, -0.94, -3.07], ["Al", -3.13, -0.57, -0.52], ["O", -0.51, -3.17, -0.87], ["O", -2.34, 1.2, 2.16]], "-1": [["O", 1.61, 0.71, -0.72], ["O", -0.43, 1.89, 0.12], ["O", 0.13, -0.01, 1.98], ["O", 1.78, -1.78, 0.37], ["O", -2.21, -1.14, 1.0], ["O", -2.21, 0.23, -1.65], ["Al", 2.81, -0.53, -0.28], ["Al", 1.36, 2.58, -0.3], ["O", 0.09, -0.84, -2.92], ["Al", -3.12, -0.48, -0.33], ["O", -0.46, -3.08, -0.69], ["Al", 1.35, 1.06, 2.7], ["Al", -1.73, -0.5, 2.67], ["Al", -1.7, 2.53, 1.2], ["O", 1.95, 2.2, 1.5], ["Y", -1.7, 2.45, -1.84]]}}}, "notes": {"on all the methods": ["Charges from +1 to −1 were calculated, in a supercell of 80 atoms whose images lie 10.4 Å apart. There, at one mean-value k-point, away from Γ, VASP relaxed 36 defect structures with PBEsol, and then, with r²SCAN, the best at each charge that the defect held. A relaxation stops, often at its first step in the second functional, once it is predicted to gain under 4 meV more in the first or 8 meV in the second (16 after its first step), and that gain is counted. One that runs out of steps may have up to 50 meV left. The size correction (after Kumagai and Oba) uses a static permittivity of 11.2. Of the structures in PBEsol, 20 began from random distortions, at charges of +1, 0 and −1. Where PBEsol left other forms near the best there, the lowest few were relaxed in r²SCAN too. Last, four in PBEsol began from the best structure of a nearby charge. That stage found no clearly lower state that is counted.", "Only the nearest neighbours are listed, so longer bonds may be left out.", "Every value leaves out spin–orbit coupling, which in r²SCAN hardly changes the host's gap.", "The host was relaxed with its symmetry kept. On a coarser k-mesh that both codes took, VASP's gap with the supercell's PAW files differs from our DFT code's in HSE06 by +0.012 eV (+0.2%).", "DD-RSH-CAM's share of exact exchange comes from the electronic permittivity in r²SCAN, and wasn't made self-consistent. Fitted to the screening in the random-phase approximation on r²SCAN's bands, its inverse range is 1.45 Å⁻¹.", "The search can still miss a lower structure. In 91 settled defects of a random sample, twelve further random starting structures at each charge that they held lowered the least energy at some Fermi level by over 0.1 eV in 11, in r²SCAN's first supercell. The median of those falls was 0.4 eV (17% of the gap), and the largest 1.9 eV. Counting unstable charges too, 27 of 424 states fell by over 0.1 eV. This record's values include no such further random structures.", "To scale any error here, 0.1 eV is 1.6% of this crystal's gap in HSE06. The tests and other runs of ours that the methods' notes cite mostly used earlier builds of the programs."], "on r²SCAN": ["Aligned by the mean electrostatic potential, HSE06's valence-band top lies 0.83 eV below r²SCAN's, and its conduction-band bottom 0.31 eV above r²SCAN's, whose gap is 5.12 eV with the supercell's settings. Unless it is said below, a deep level stays put while those edges move, so its depth changes by that edge's shift.", "With r²SCAN, VASP also relaxed the states that are stable or nearly so in a larger supercell, of 160 atoms whose images lie 12.0 Å apart, and corrected them likewise. That changed their energies by −0.01 eV at +1, 0.00 eV at 0 and −0.01 eV at −1. The results include those changes, while the structures and the relaxation that follows a capture are the first cell's. Any other charge takes the change of the nearest one that was repeated. Counting from the valence-band top, the first cell alone gave (+1/0) at 4.55 eV; (0/−1) at 4.75 eV.", "At a charge of +1, it has 5 O at 1.72 to 1.87 Å, where Y had 8 O at 2.31 to 2.44 Å (of which 3 O are now 3.02 to 3.37 Å away), and lies 0.9 Å off the site. At a charge of 0, with one unpaired electron and 55% of the atoms' spin on one Si, it has 5 O at 1.73 to 2.45 Å, where Y had 8 O at 2.31 to 2.44 Å (of which 3 O are now 2.79 to 3.33 Å away), and lies 0.8 Å off the site. At a charge of −1, it has 3 O at 1.90 to 1.98 Å, where Y had 8 O at 2.31 to 2.44 Å (of which 5 O are now 2.55 to 3.19 Å away), and lies 0.6 Å off the site.", "At a charge of 0 the defect can capture a hole from the valence-band top, which frees 4.56 eV. The atoms then move, by 4.3 amu^½ Å in mass-weighted distance, and give 2.22 eV to phonons, so the emission peaks at 2.34 eV. Of that relaxation, 0.44 eV is the correction for the cell's size, mostly for the ions' polarisation beyond it. The motion and its forces are only those within the cell. By the forces that set off that motion, the phonons' mean energy is 43 meV, and so the Huang–Rhys factor is 51. That makes the band 0.73 eV wide at half its height in the cold, and 0.88 eV at 300 K. The two states' parabolas cross 0.62 eV up, which is the classical barrier to capture without light. Any error in HSE06's gap passes into these energies. Stiff modes rule the phonons' mean energy, so the Huang–Rhys factor is a lower bound. The hole is taken from its band's edge, though by this method it first traps itself in this crystal, by 0.66 eV, which would lower the zero-phonon line by as much. In our tests of an earlier version of this method in GaN, emission peaks were 0.15 to 0.9 eV too low, or 4 to 26% of its gap.", "O₂ is taken as no richer than at 1000 K and 1 bar, and all else is at 0 K. With the Fermi level less than 0.29 eV above the valence-band top its energy is below zero, so it would form until it had pushed the Fermi level back.", "The charge 0 is stable by only 0.09 eV, which is within this method's error, so it may not be stable at all. HSE06 often makes so wide a gap too narrow, by a few tenths of an eV or, in the widest, by over 2 eV, so levels may lie further from one edge or both than is given, and one just inside the true gap may be missed. The edges' error also passes into the formation energies of charged states, and of those with a shallow or localised carrier.", "The chemical potentials rest on energies at 0 K in r²SCAN, by our DFT code, of the elements, the host and any competing phases, each relaxed within its symmetry and searched for lower magnetic states in small cells. Those phases were picked from lists of known and predicted crystals by earlier calculations and learned potentials' estimates, so one may have been missed. Unmeasured cells that seem to be only the host with a little of the guest weren't counted."], "on HSE06": ["Our DFT code then relaxed the perfect cell and three of the defect's structures in HSE06, on the same lattice. The perfect cell's atoms moved by up to 0.01 Å, which gained 0.02 eV, and the defect's structures were given the same moves beforehand. The valence-band top and the gap of 6.28 eV are HSE06's by our DFT code for the crystal's own cell, whose atoms were relaxed likewise, but on a k-mesh and with its symmetry kept. That widened the gap by 0.03 eV.", "At each structure's end our DFT code searched for a lower electronic state, with the net spin free. The atoms were held in that search, so it can miss a state that is lower only once they have moved. For the states that count it found none more than 0.03 eV lower.", "With r²SCAN, VASP also relaxed the states that are stable or nearly so in a larger supercell, of 160 atoms whose images lie 12.0 Å apart, and corrected them likewise. That changed their energies by −0.01 eV at +1, 0.00 eV at 0 and −0.01 eV at −1. HSE06 wasn't run in that cell, and its energies at those charges are given the same changes. Any other charge takes the change of the nearest one that was repeated.", "As the Fermi level rises through the gap, the defect's charge goes from +1 to −1. (+1/−1) lies 4.65 eV above the valence-band top and 1.64 eV below the conduction-band bottom. It takes more than one electron at once, but there the charge 0 lies 0.04 eV higher, so near that a negative U isn't shown.", "Counting from the valence-band top, the study from r²SCAN's energies, in HSE06's gap of 6.25 eV on r²SCAN's structure, has (+1/0) at 4.56 eV; (0/−1) at 4.74 eV.", "At a charge of +1, it has 5 O at 1.71 to 1.86 Å, where Y had 8 O at 2.30 to 2.44 Å (of which 3 O are now 3.05 to 3.40 Å away), and lies 0.9 Å off the site. At a charge of −1, it has 3 O at 1.85 to 1.94 Å, where Y had 8 O at 2.30 to 2.44 Å (of which 5 O are now 2.57 to 3.24 Å away), and lies 0.7 Å off the site.", "The defect's own relaxation in HSE06 gained 0.03 eV at +1, 0.03 eV at 0 and 0.04 eV at −1.", "The following capture's numbers are only for information, and aren't settled, since one of its two states isn't counted as stable. At a charge of −1 the defect can capture a hole from the valence-band top, which frees 4.61 eV. The atoms then move, by 2.0 amu^½ Å in mass-weighted distance, and give 1.59 eV to phonons, so the emission peaks at 3.02 eV. Of that relaxation, 0.43 eV is the correction for the cell's size, mostly for the ions' polarisation beyond it. The motion and its forces are only those within the cell. By the forces that set off that motion, the phonons' mean energy is 65 meV, and so the Huang–Rhys factor is 24. That makes the band 0.76 eV wide at half its height in the cold, and 0.82 eV at 300 K. The two states' parabolas cross 1.4 eV up, which is the classical barrier to capture without light. Any error in HSE06's gap passes into these energies. This capture is at the level (0/−1), 4.61 eV above the valence-band top and 1.67 eV below the conduction-band bottom. That isn't among the levels above, since the state at a charge of 0 misses being stable by 0.04 eV where it comes nearest. In that state, with one unpaired electron and 56% of the atoms' spin on one Si, it has 5 O at 1.72 to 2.49 Å, where Y had 8 O at 2.30 to 2.44 Å (of which 3 O are now 2.82 to 3.36 Å away), and lies 0.8 Å off the site.", "HSE06 often makes so wide a gap too narrow, by a few tenths of an eV or, in the widest, by over 2 eV, so levels may lie further from one edge or both than is given, and one just inside the true gap may be missed."], "on DD-RSH-CAM": ["Our DFT code then relaxed the perfect cell and three of the defect's structures in DD-RSH-CAM, on the same lattice. The perfect cell's atoms moved by up to 0.02 Å, which gained 0.08 eV, and the defect's structures were given the same moves beforehand. The valence-band top and the gap of 8.08 eV are DD-RSH-CAM's by our DFT code for the crystal's own cell, whose atoms were relaxed likewise, but on a k-mesh and with its symmetry kept. That widened the gap by 0.01 eV. DD-RSH-CAM's share of exact exchange falls from 100% at short range to 29% at long range, which is the inverse of the crystal's electronic permittivity, and is half way between at 0.3 Å.", "At each structure's end our DFT code searched for a lower electronic state, with the net spin free. The atoms were held in that search, so it can miss a state that is lower only once they have moved. For the states that count it found none more than 0.03 eV lower.", "With r²SCAN, VASP also relaxed the states that are stable or nearly so in a larger supercell, of 160 atoms whose images lie 12.0 Å apart, and corrected them likewise. That changed their energies by −0.01 eV at +1, 0.00 eV at 0 and −0.01 eV at −1. DD-RSH-CAM wasn't run in that cell, and its energies at those charges are given the same changes. Any other charge takes the change of the nearest one that was repeated.", "As the Fermi level rises through the gap, the defect's charge goes from +1 to 0, then −1. (+1/0) lies 5.84 eV above the valence-band top and 2.24 eV below the conduction-band bottom. (0/−1) lies 5.94 eV above the valence-band top and 2.14 eV below the conduction-band bottom.", "Counting from the valence-band top, the study from r²SCAN's energies, in HSE06's gap of 6.3 eV, has (+1/0) at 4.56 eV; (0/−1) at 4.74 eV. That puts (+1/0) 1.70 eV and (0/−1) 1.52 eV below HSE06's conduction-band bottom.", "At a charge of +1, it has 5 O at 1.70 to 1.85 Å, where Y had 8 O at 2.30 to 2.46 Å (of which 3 O are now 3.10 to 3.47 Å away), and lies 0.9 Å off the site, and 2 O atoms have moved 0.5 to 0.7 Å towards the defect's site. At a charge of 0, with one unpaired electron and 58% of the atoms' spin on one Si, it has 3 O at 1.68 to 1.71 Å, where Y had 8 O at 2.30 to 2.46 Å (of which 5 O are now 2.59 to 3.47 Å away), and lies 0.9 Å off the site. At a charge of −1, it has 3 O at 1.80 to 1.86 Å, where Y had 8 O at 2.30 to 2.46 Å (of which 5 O are now 2.67 to 3.36 Å away), and lies 0.7 Å off the site.", "The defect's own relaxation in DD-RSH-CAM gained 0.12 eV at +1, 0.17 eV at 0 and 0.17 eV at −1.", "At a charge of 0 the defect can capture a hole from the valence-band top, which frees 5.84 eV. The atoms then move, by 5.9 amu^½ Å in mass-weighted distance, and give 2.86 eV to phonons, so the emission peaks at 2.98 eV. Of that relaxation, 0.48 eV is the correction for the cell's size, mostly for the ions' polarisation beyond it. The motion and its forces are only those within the cell. By the forces that set off that motion, the phonons' mean energy is 47 meV, and so the Huang–Rhys factor is 61. That makes the band 0.86 eV wide at half its height in the cold, and 1.02 eV at 300 K. The two states' parabolas cross 0.78 eV up, which is the classical barrier to capture without light. Any error in DD-RSH-CAM's gap passes into these energies. Stiff modes rule the phonons' mean energy, so the Huang–Rhys factor is a lower bound. This hybrid's light, as it's calculated here, wasn't checked against measurement.", "The charge 0 is stable by only 0.05 eV, which is within this method's error, so it may not be stable at all. In our tests on oxides of Zn, Cd or main-group metals, DD-RSH-CAM's gap was usually wider than the measured one, in nine of them by 0.7 eV on average. So this gap may be too wide, and levels may lie nearer one edge or both than is given."]}, "run_times": ["HSE06 single point, with a search for lower states, in our DFT code, 2 runs (80 atoms): 205 to 346 s each on 8 vCPUs (AMD EPYC).", "HSE06 relaxation, with a search for lower states, in our DFT code, 4 runs (80 atoms): 130 to 1,200 s each on 8 vCPUs (AMD EPYC, Intel Xeon).", "HSE06 band edges of the host in our DFT code (80 atoms): 66 s on 16 vCPUs (AMD EPYC).", "HSE06 relaxation of the host's own cell in our DFT code (80 atoms): 94 s on 8 vCPUs (AMD EPYC).", "HSE06 band edges of the host in our DFT code (80 atoms): 434 s on 8 vCPUs (Intel Xeon).", "DD-RSH-CAM single point, with a search for lower states, in our DFT code, 2 runs (80 atoms): 164 to 325 s each on 8 vCPUs (AMD EPYC).", "DD-RSH-CAM relaxation, with a search for lower states, in our DFT code, 5 runs (80 atoms): 237 to 1,213 s each on 8 vCPUs (AMD EPYC, Intel Xeon).", "DD-RSH-CAM band edges of the host in our DFT code (80 atoms): 80 s on 16 vCPUs (AMD EPYC).", "DD-RSH-CAM relaxation of the host's own cell in our DFT code (80 atoms): 570 s on 8 vCPUs (Intel Xeon).", "DD-RSH-CAM band edges of the host in our DFT code (80 atoms): 540 s on 8 vCPUs (Intel Xeon).", "HSE06 single point of a reference in our DFT code, 2 runs (2 atoms): 11 to 32 s each on 8 vCPUs (AMD EPYC).", "r²SCAN single point, with a search for lower states, in our DFT code, 4 runs (80 atoms): 51 to 117 s each on 8 vCPUs (AMD EPYC, Intel Xeon).", "r²SCAN single point of a reference in our DFT code, 2 runs (2 atoms): 3 to 11 s each on 8 vCPUs (AMD EPYC, Intel Xeon).", "G₀W₀ of the host in our DFT code (80 atoms): 156 s on 16 vCPUs (Intel Xeon).", "G₀W₀ of a doped supercell in our DFT code (80 atoms): 164 s on 16 vCPUs (Intel Xeon)."]}